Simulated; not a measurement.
{"formula": "CaPb2P2", "space_group": "P6_3/mmc", "property": "effective masses", "method": {"name": "r²SCAN+rVV10 without spin–orbit coupling or phonons, as the bare bands' conductivity masses, averaged over each edge's carriers at 300 K", "program": "The DFT code and BoltzTraP2 26.3.1", "known_error": "In our tests against HSE06 with spin–orbit coupling, r²SCAN's mean masses were 8% off for the electrons of 12 semiconductors and 13% off for the holes of nine, which were mostly too light."}, "notes": ["A carrier's mass is the harmonic mean over directions.", "The distance to the next band is the least at one k-point, among the states within 0.1 eV of the edge.", "Coordinates of k are in the reciprocal axes of the conventional cell.", "The remaining notes are on the crystal's structure and ground state.", "Without spin–orbit coupling, the gap in r²SCAN+rVV10 of a compound of Pb, Bi or Po can be far wider than the real one, as it is in PbTe and Bi₂Te₃."], "values": {"electron_mass_mₑ": 0.28, "electron_masses_by_direction_mₑ": {"in the ab plane": 0.26, "along c": 0.33}, "electron_density_of_states_mass_mₑ": 0.95, "effective_density_of_conduction_states_at_300_K_per_cm3": 2.3e+19, "conduction_bottom_at": "near k = (0.35, 0, 0)", "distance_to_the_next_conduction_band_eV": 0.38, "hole_mass_mₑ": 0.25, "hole_masses_by_direction_mₑ": {"in the ab plane": 0.52, "along c": 0.12}, "hole_density_of_states_mass_mₑ": 0.3, "effective_density_of_valence_states_at_300_K_per_cm3": 4.1e+18, "valence_top_at": "Γ", "distance_to_the_next_valence_band_eV": 0.79}, "structure": {"cell": {"a": 4.038, "c": 20.968}, "sites": [["Ca", "2a", 0, 0, 0], ["Pb", "4f", "1/3", "2/3", 0.1538], ["P", "4f", "1/3", "2/3", 0.5839]], "relaxed_in": "r²SCAN+rVV10", "starting_structure": "a calculated one, made by putting other elements into a structure from the Materials Project or the Crystallography Open Database and relaxing it with the learned potential PET-OMat"}, "ground_state": {"method": "r²SCAN+rVV10", "program": "dft", "energy_above_hull_meV_per_atom": 32, "magnetic_order": "none"}, "notes_on_the_results": {"notes": ["The remaining notes are on the crystal's structure and ground state.", "The crystal lies 32 meV per atom above another structure of this formula, one from Alexandria in space group R-3m."]}, "run_times": {"this_property": ["r²SCAN+rVV10 single point with band energies, 2 runs (10 atoms, 128 k-points): 10 s (bands at 1 k-point) and 19 s (bands at 28 k-points) on 4 vCPUs.", "r²SCAN+rVV10 single point with band energies, 5 runs (10 atoms, 128 k-points): from 10 s (bands at 215 k-points) to 18 s (bands at 132 k-points) on 16 vCPUs (AMD EPYC), summing to 67 s.", "BoltzTraP2, band interpolation and Boltzmann transport (10 atoms, 4 bands, 588 irreducible k-points): 13 s on 4 vCPUs (Intel Xeon).", "Together these used 21 vCPU-minutes."]}}